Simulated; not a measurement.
{"film": "amorphous Ga–Zn oxide (Ga:Zn = 5:1)", "defect": "an oxygen vacancy", "method": "Plane-wave PAW DFT in VASP 6.6.1, with the potentials In_d, Ga_d_GW, Zn, O and H, at 450 eV, in a periodic amorphous cell of about 72 metal atoms, made self-consistent at the one k-point (¼, ¼, ¼). Each run begins with a rough one in PBEsol, which in a charged cell gives a BRMIX warning, as it starts from neutral atoms. Every run is a single point at a structure that r²SCAN relaxed in our DFT code, in a cell that a learned potential had quenched. A defect's structure is a minimum from a search about one site. It needn't be the lowest there, nor its charge the stable one. The cell has one defect for about 100 O, and a uniform background cancels any charge. Its O are matched to the perfect film's by the least movement, which also names any vacant site, and a distance from the defect is from the nearest of that site and its H. The O K edge is the absorption of X-rays by one O's 1s electron, in the dipole approximation, as the mean of three polarisations. The cell is made self-consistent, without spin, with a whole 1s electron or half of one taken from that O and from the cell, in the meta-GGA r²SCAN or LAK. With that density held, the empty levels are found at four special k-points. A line's energy is its level, plus the cost in total energy of the whole hole in the same functional, plus one constant for each method, which puts crystalline ZnO's highest peak at 537.6 eV, the median of seven published spectra, which span 1.1 eV. Lines are Gaussians, 1 eV wide at half height, and there are no vibrations or excitations of a second electron. Everything is for 528 to 548 eV. The edge is where the cross-section first reaches 0.25 Mb, the mean energy is weighted by it, and a peak is a maximum that stands out by 3% of the highest. An initial-state shift is the depth of r²SCAN's 1s level with no hole, less the mean in the perfect cell. For that, the levels of the half of the atoms that lie furthest from the defect are aligned with the perfect cell's. The O is the hydroxyl's, or at a vacancy the one within 4 Å whose level the vacancy changes most, up or down. It's compared with the O at the same site of the perfect film. A film's spectrum would be the mean over all its O. In, Ga and Zn count as bonded to O within 2.65, 2.35 and 2.5 Å, and to H within 2.45, 2.2 and 2.25, and H to O within 1.3.", "film's_making": "The film is modelled by 8 cubic, periodic and stoichiometric cells of 174 atoms, with no surface and no hydrogen of their own. A learned potential cooled each from a melt, at 10 K/ps from 1,900 to 700 K, at no pressure. r²SCAN relaxed the cells to zero pressure, though a cube keeps a shear stress of about 1 GPa, and aged them: it put a vacancy (neutral, and +2) or a proton at each O, or a hydride beside each metal atom, relaxed, undid that and relaxed again, and kept any form that was over 0.04 eV lower with no O–O or metal–metal bond. A wider search can still find lower ones. A sputtered or ALD film isn't made so, and its structure may differ.", "known_errors": "At three sites in r²SCAN with a whole hole, a 3×3×3 mesh in place of the four k-points changed the cross-section by 1% on average, and moved the edge and peaks by at most 0.1 eV, though a faint peak can come or go. No larger cell was tried, and no second code has repeated a spectrum.", "lab_check": "Six measured peaks of crystalline β-Ga₂O₃, In₂O₃ and Mg(OH)₂ were compared with our nearest ones. On the scale that we had fixed beforehand, from the highest peaks of ZnO and MgO, r²SCAN's with a whole hole were 1.0 eV off on average, or 30% of the peaks' spacing, which misses our bar of 15%. That matched different peaks of MgO, so after seeing the spectra we set the scale here on ZnO alone. On it the miss is 0.5 eV (15%) with a whole hole in either functional, which is no fresh test. Half a hole does as well on the oxides, but gives no separate first peak in the hydroxide. The heights weren't checked, and we found no measured spectrum of a film like these or of a defect.", "series": "O K edges: oxygen vacancies in amorphous Ga–Zn oxide (Ga:Zn = 5:1)", "cell": {"name": "cell 3, site 145", "atoms_with_no_defect": "Ga60 Zn12 O102", "side_Å": 12.83, "film's_density_g/cm³": 5.2}, "charge": "0", "metals_about_the_vacant_site_in_the_perfect_film": "Ga3", "atoms_within_4_Å_of_the_defect_or_described_below,_by_their_numbers_in_this_cell,_xyz_in_Å": "the vacant site: 0.00 0.00 0.00; Ga 3: -0.93 0.36 0.95; Ga 59: -0.16 -1.38 -0.82; Ga 10: 1.61 0.85 -0.88; O 114: 1.58 -0.86 -1.59; O 109: 1.74 1.48 0.89; O 94: -1.28 -0.68 -2.13; O 121: -1.19 2.26 0.72; O 72: 2.11 -1.21 1.21; O 76: -0.10 0.15 2.73; O 95: 0.48 2.03 -1.83; Ga 41: 1.70 0.16 2.22; O 142: -0.91 -2.67 0.40; O 164: -2.67 -0.38 1.20; Zn 71: -1.38 1.20 -2.48; Ga 26: -2.61 -2.21 0.80; O 152: 0.11 -3.14 -1.77; Ga 36: -0.71 3.51 -0.75; O 138: 3.43 1.35 -1.16; Ga 12: 2.62 -2.40 -1.74; Ga 43: 1.71 3.26 1.46", "about_this_form": ["The perfect film here is a lower form of the cell, to which the search for this defect led."], "O": "atom 114", "is": "the most changed O within 4 Å", "neighbours_(and_how_many_O_each_metal_has)": "Ga at 1.86 Å (4 O), Ga at 1.86 Å (4 O), Ga at 1.97 Å (4 O)", "from_the_defect_Å": 2.4, "in_the_perfect_film": "Ga at 1.84 Å (4 O), Ga at 1.92 Å (5 O), Ga at 1.97 Å (5 O)", "moved_from_there_Å": 0.17, "initial-state_shift_in_r²SCAN_eV": 0.34, "of_which_the_change_from_the_perfect_film_eV": 0.43, "absorption_in_the_perfect_film": {"cross-section_in_Mb_at_every_0.5_eV_from_528_eV": {"r²SCAN, whole hole": "0.00 0.00 0.00 0.00 0.00 0.00 0.00 0.02 0.06 0.16 0.33 0.56 0.87 1.19 1.36 1.15 0.93 0.92 0.91 0.86 0.76 0.66 0.64 0.65 0.60 0.56 0.51 0.45 0.43 0.45 0.47 0.44 0.42 0.39 0.38 0.37 0.37 0.34 0.32 0.31 0.29", "r²SCAN, half a hole": "0.00 0.00 0.00 0.00 0.00 0.00 0.01 0.03 0.07 0.15 0.25 0.39 0.56 0.80 1.14 1.29 1.24 1.11 1.09 1.05 0.92 0.84 0.84 0.82 0.83 0.80 0.68 0.60 0.60 0.62 0.57 0.52 0.52 0.52 0.49 0.47 0.44 0.39 0.37 0.34 0.35", "LAK, whole hole": "0.00 0.00 0.00 0.00 0.00 0.00 0.00 0.02 0.07 0.18 0.35 0.58 0.85 1.13 1.32 1.15 0.98 0.95 0.86 0.79 0.70 0.63 0.61 0.60 0.56 0.53 0.49 0.43 0.42 0.44 0.46 0.44 0.41 0.39 0.38 0.36 0.35 0.34 0.32 0.30 0.29"}, "peaks_in_eV_(and_Mb)": {"r²SCAN, whole hole": "535.0 (1.36)", "r²SCAN, half a hole": "535.6 (1.29)", "LAK, whole hole": "535.0 (1.32)"}, "edge_eV": {"r²SCAN, whole hole": 532.79, "r²SCAN, half a hole": 533.02, "LAK, whole hole": 532.74}, "mean_energy_eV": {"r²SCAN, whole hole": 538.8, "r²SCAN, half a hole": 539.29, "LAK, whole hole": 538.76}}, "absorption_with_the_defect": {"cross-section_in_Mb_at_every_0.5_eV_from_528_eV": {"r²SCAN, whole hole": "0.00 0.00 0.00 0.00 0.00 0.00 0.00 0.01 0.07 0.21 0.50 0.83 1.22 1.29 0.90 0.69 0.74 0.95 1.02 0.92 0.81 0.65 0.55 0.56 0.53 0.45 0.46 0.47 0.43 0.41 0.44 0.43 0.38 0.33 0.33 0.36 0.36 0.36 0.36 0.36 0.38", "r²SCAN, half a hole": "0.00 0.00 0.00 0.00 0.00 0.00 0.01 0.03 0.10 0.24 0.41 0.61 0.92 1.10 1.03 0.90 0.93 1.11 1.18 1.15 0.99 0.79 0.76 0.76 0.66 0.62 0.64 0.58 0.53 0.56 0.57 0.51 0.44 0.43 0.44 0.42 0.40 0.38 0.38 0.40 0.43", "LAK, whole hole": "0.00 0.00 0.00 0.00 0.00 0.00 0.00 0.02 0.09 0.24 0.51 0.85 1.23 1.21 0.84 0.70 0.81 1.00 0.99 0.83 0.71 0.59 0.52 0.53 0.50 0.44 0.44 0.45 0.41 0.39 0.42 0.43 0.38 0.33 0.34 0.35 0.34 0.35 0.35 0.35 0.37"}, "peaks_in_eV_(and_Mb)": {"r²SCAN, whole hole": "534.3 (1.35), 536.9 (1.03)", "r²SCAN, half a hole": "534.5 (1.10), 537.0 (1.18), 542.8 (0.57)", "LAK, whole hole": "534.2 (1.30), 536.7 (1.03), 543.3 (0.43)"}, "edge_eV": {"r²SCAN, whole hole": 532.58, "r²SCAN, half a hole": 532.54, "LAK, whole hole": 532.53}, "mean_energy_eV": {"r²SCAN, whole hole": 538.7, "r²SCAN, half a hole": 539.03, "LAK, whole hole": 538.65}}, "change_from_the_perfect_film_eV": {"edge": {"r²SCAN, whole hole": -0.2, "r²SCAN, half a hole": -0.48, "LAK, whole hole": -0.2}, "mean energy": {"r²SCAN, whole hole": -0.1, "r²SCAN, half a hole": -0.26, "LAK, whole hole": -0.12}}, "run_times": ["r²SCAN ground state, with core levels and field gradients, in VASP, 2 runs (173 to 174 atoms): 595 to 692 s each on 16 vCPUs (AMD EPYC, Intel Xeon).", "r²SCAN single point with a core hole, and its absorption at that density, in VASP, 2 runs (173 to 174 atoms): 1,404 to 1,875 s each on 16 vCPUs (AMD EPYC, Intel Xeon).", "r²SCAN single point with half a core hole, and its absorption at that density, in VASP, 2 runs (173 to 174 atoms): 1,438 to 2,626 s each on 16 vCPUs (Intel Xeon).", "LAK single point with a core hole, and its absorption at that density, in VASP, 2 runs (173 to 174 atoms): 1,768 to 3,729 s each on 16 vCPUs (AMD EPYC, Intel Xeon).", "LAK ground state, with core levels and field gradients, in VASP, 2 runs (173 to 174 atoms): 647 to 715 s each on 16 vCPUs (AMD EPYC, Intel Xeon)."]}